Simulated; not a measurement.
{"formula": "YIrAl5", "space_group": "P4/mmm", "property": "orbital make-up of the electronic states", "method": {"name": "r²SCAN, with Löwdin's projections of the states", "program": "our DFT code", "known_error": "In our tests on 61 crystals, our DFT code and VASP agreed within 0.05 eV on a centre and 1 point on a share nine times in ten, but another choice of orbitals often changes a share by 10 to 60% of itself, and typically moves a centre by 0.1 eV, or by 0.3 for an early metal's d and 0.7 for a metal's p."}, "notes": ["Our DFT code projects the states on free atoms' orbitals, made orthogonal by Löwdin's method, and our own script averages over energy, so counts and shares are approximate.", "A shell's centre is the mean energy of the middle 80% of its filled states, over all its element's atoms, and its marks are the means around their 10% and 90% points. Its count includes its share of the bonds, so a formally empty shell has one too.", "Energies are from the Fermi level, and states are counted down to −12 eV, or −17 for Y 4d and Al 3p. A shell may have gaps between its marks, so its centre is a mean and needn't be a level. Weight in a distant band can pull a mark far out, and the centre too.", "Densities of states are of both spins, and are converged to about 5%, except beside narrow peaks and in dips. Those at the Fermi level are averaged over about 0.1 eV, so beside a steep edge they take in its tail.", "The rest of the states lies in shells that aren't named, such as most elements' outer s, or in no orbital, as between the atoms. Most metals' empty p shells aren't projected on, so their neighbours' counts and shares take in part of that weight.", "The d shell of Y is wide enough to take in part of the neighbours' states, so its weight in the filled states and at the Fermi level can be too high.", "These states are calculated without spin–orbit coupling, which would split Ir 5d."], "values": {"filled_shells": {"Y 4d": {"electrons_per_atom": 2.6, "centre_eV": -2.67, "lower_mark_eV": -6.1, "upper_mark_eV": -0.6}, "Ir 5d": {"electrons_per_atom": 8.2, "centre_eV": -3.79, "lower_mark_eV": -5.6, "upper_mark_eV": -1.8}, "Al 3p": {"electrons_per_atom": 2.0, "centre_eV": -3.61, "lower_mark_eV": -7.4, "upper_mark_eV": -1.0}}, "states_at_the_fermi_level_per_eV_per_atom": 0.23, "mean_states_per_eV_per_atom_in_ranges_from_the_fermi_level": {"−1.5 to 0 eV": 0.32, "−0.3 to 0 eV": 0.24, "0 to 0.3 eV": 0.24, "0 to 1.5 eV": 0.32}, "shares_at_the_fermi_level_percent": {"Al 3p": 51, "Y 4d": 24, "Ir 5d": 14, "the rest": 11}, "states_at_the_fermi_level_per_eV_per_atom_of_its_element": {"Y 4d": 0.38, "Ir 5d": 0.23, "Al 3p": 0.16}}, "structure": {"cell": {"a": 4.282, "c": 6.9}, "sites": [["Y", "1a", 0, 0, 0], ["Ir", "1b", 0, 0, 0.5], ["Al", "1c", 0.5, 0.5, 0], ["Al", "4i", 0, 0.5, 0.3061]], "relaxed_in": "r²SCAN", "starting_structure": "a calculated one from the Alexandria database"}, "ground_state": {"method": "r²SCAN", "program": "our DFT code", "energy_above_hull_meV_per_atom": 25, "magnetic_order": "none"}, "notes_on_the_results": {"notes": ["Within 1.5 eV of the Fermi level the density of states, per eV and atom and averaged over about 0.1 eV, is highest (0.46) at the lower end of that range. Within 1.5 eV of the Fermi level it is lowest (0.23) at +0.05 eV."]}, "run_times": {"this_property": ["Our DFT code, r²SCAN single point with density of states (7 atoms, 320 k-points, 2,250-point k-mesh for the density of states): 20 s on 4 vCPUs (AMD EPYC)."]}}